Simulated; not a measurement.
{"formula": "RuIrGe2", "space_group": "Pmc2_1", "property": "Bader charges", "method": {"name": "r²SCAN, with Bader's analysis of the density", "program": "our DFT code", "known_error": "In our tests on over 100 crystals, our DFT code's and VASP's mean charges of an element differed by 0.01 e in the median, and by about 0.3 e at most, in perchlorates, where our DFT code's match a calculation with all the electrons."}, "notes": ["Sites are numbered by element in the order of the structure's list, and are given only where an element's atoms differ by 0.05 e or more.", "A Bader charge is not an oxidation state: in a salt it's usually smaller, and in an alloy it also counts how the atoms share the space.", "Our own script averages the atoms' charges, and gives any maximum of the density on a bond between two like atoms of a non-metal or metalloid to those atoms.", "Electrons between the atoms, as in an electride, count as an atom's unless the density has a maximum there.", "The values leave out spin–orbit coupling."], "values": {"mean_charges_e": {"Ru": -0.27, "Ir": -0.61, "Ge": 0.44}, "charges_of_unlike_sites_e": {"Ge1": 0.49, "Ge2": 0.39}, "mean_basin_volumes_Å3": {"Ru": 15.8, "Ir": 18.2, "Ge": 12.8}}, "structure": {"cell": {"a": 3.082, "b": 6.565, "c": 5.889}, "sites": [["Ru", "2a", 0, 0.046, 0], ["Ir", "2b", 0.5, 0.4533, 0.0068], ["Ge", "2a", 0, 0.2986, 0.3119], ["Ge", "2b", 0.5, 0.1883, 0.7009]], "relaxed_in": "r²SCAN", "starting_structure": "a calculated one from the Open Quantum Materials Database"}, "ground_state": {"method": "r²SCAN", "program": "our DFT code", "energy_above_hull_meV_per_atom": 25, "magnetic_order": "none"}, "run_times": {"this_property": ["Our DFT code, r²SCAN single point with Bader charges (8 atoms, 720 k-points): 56 s on 4 vCPUs (AMD EPYC)."]}}